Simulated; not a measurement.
{"formula": "Tl2In2TeSe3", "space_group": "Fmm2", "property": "relaxed structure and formation energy", "method": {"name": "r²SCAN+rVV10", "program": "our DFT code"}, "notes": ["A learned potential took the relaxation's first steps, and DFT finished it. No distortion of lower symmetry was looked for, except any that an order of spins or orbitals brings, so the crystal may be unstable against one.", "The values with spin–orbit coupling rest on a further run, with no atom moved. All the others leave it out. In our tests on six compounds, our DFT code and VASP differed by 0.01 eV per atom on average in the coupling's effect on the formation energy.", "The hull is built from a list of measured and predicted phases of these elements, in the same method. Most of those were relaxed by a learned potential and then loosely by DFT, which in a few left the potential's cell as it was.", "Without spin–orbit coupling, which lowers free atoms of Tl, Pb, Bi and Po, the cohesive energy is too high.", "A label such as Se1 counts that element's sites, in the structure's order.", "The formation energy is relative to hcp Tl, fcc In, trigonal Te and trigonal Se.", "Our list of phases has no other structure of this formula, so none was compared.", "Without spin–orbit coupling, a narrow gap in r²SCAN+rVV10 of a compound of Sb, Te, Hg or Tl can be too wide as well as too narrow.", "With spin–orbit coupling a gap in r²SCAN+rVV10 is usually too narrow, so it needn't be nearer the real one than the gap without."], "values": {"formation_energy_eV_per_atom": -0.607, "energy_above_hull_meV_per_atom": 11, "cohesive_energy_eV_per_atom": 3.18, "band_gap_eV": 0.85, "gap_is_direct": true, "least_direct_gap_eV": 0.85, "density_g_per_cm3": 7.13, "volume_Å3_per_atom": 29.21, "magnetic_order": "none", "formation_energy_with_spin_orbit_eV_per_atom": -0.569, "band_gap_with_spin_orbit_eV": 0.63, "least_direct_gap_with_spin_orbit_eV": 0.63, "dimensions_of_bonding": 3, "is_polar": true, "nearest_neighbours_Å": {"In–Se": 2.62, "In–Te": 2.8, "Tl–Se": 3.47}, "neighbours": {"Tl": "6 Se (2 at 3.47, 2 at 3.50 and 2 at 3.52 Å), 2 Tl at 3.47 Å and 2 Te at 3.48 Å", "In": "3 Se (1 at 2.62 and 2 at 2.63 Å) and 1 Te at 2.80 Å [InSe₃Te tetrahedron, angles 98 to 117°]", "Te": "2 In at 2.80 Å (78° apart) and 4 Tl at 3.48 Å", "Se1": "2 In at 2.62 Å (85° apart) and 4 Tl at 3.50 Å", "Se2": "2 In at 2.63 Å (81° apart) and 4 Tl (2 at 3.47 and 2 at 3.52 Å)"}, "shortest_distances_of_other_pairs_Å": {"In–In": 3.4}, "lowest_mixture_of_other_formulas": [{"formula": "TlInSe2", "space_group": "I4/mcm", "share_of_atoms": 0.75, "formation_energy_eV_per_atom": -0.666, "structure_is_from": "the Materials Project"}, {"formula": "TlInTe2", "space_group": "I4/mcm", "share_of_atoms": 0.25, "formation_energy_eV_per_atom": -0.476, "structure_is_from": "the Materials Project"}], "energy_above_that_mixture_meV_per_atom": 11}, "structure": {"cell": {"a": 6.947, "b": 11.622, "c": 11.578}, "sites": [["Tl", "8b", 0.25, 0.25, 0], ["In", "8d", 0.2448, 0, 0.2438], ["Te", "4a", 0, 0, 0.9314], ["Se", "4a", 0, 0, 0.5766], ["Se", "8c", 0, 0.172, 0.2477]], "relaxed_in": "r²SCAN+rVV10", "before_relaxation": {"source": "a calculated one from the Open Quantum Materials Database", "space_group": "Fmm2", "cell": {"a": 7.014, "b": 11.695, "c": 11.707}, "sites": [["Tl", "8b", 0.25, 0.25, 0], ["In", "8d", 0.2444, 0, 0.2443], ["Te", "4a", 0, 0, 0.932], ["Se", "4a", 0, 0, 0.5774], ["Se", "8c", 0, 0.173, 0.2487]]}}, "notes_on_the_results": {"notes": ["Through its 2 Te and 6 Se, Tl shares faces with 2 Tl, edges with 4 Tl and 4 In, and corners with 8 Tl and 8 In. Through its 1 Te and 3 Se, In shares edges with 4 Tl and 2 In, and corners with 8 Tl.", "No moments survive from a start with parallel spins.", "The band gap is direct, at the zone-boundary point k = (0, 1, 1). Here k is in the reciprocal axes of the conventional cell.", "Spin–orbit coupling changes the gap by at most a third, and on average narrows the direct gaps by under a third of the least one, so the bands are taken not to be inverted by it."], "on_the_method": {"known_error": "On compounds with a large volume per atom in our tests, it missed measured formation enthalpies by 0.06 eV per atom and volumes by 1.7% on average. Its competing phases and elements may have used any of our builds. Put on one zero, their energies agreed within 0.13 meV per atom in nine of ten, but about one magnetic run in fifty ended in another state."}}, "run_times": {"relaxation_and_ground_state": ["The learned potential PET-MAD, first guess at the structure, which DFT may not use (8 atoms): 11 s on 4 vCPUs (AMD EPYC).", "Our DFT code, r²SCAN+rVV10 single point, 2 runs (8 atoms, 45 k-points): 14 s and 21 s (spin-polarised) on 4 vCPUs (Intel Xeon).", "Our DFT code, r²SCAN+rVV10 relaxation (8 atoms, 45 k-points, 6 steps): 35 s on 4 vCPUs (Intel Xeon).", "Our DFT code, r²SCAN+rVV10 relaxation (8 atoms, 192 k-points, 5 steps): 24 s on 16 vCPUs (Intel Xeon).", "Our DFT code, r²SCAN+rVV10 single point with band energies (8 atoms, 96 k-points, bands at 95 k-points): 6 s on 16 vCPUs (AMD EPYC).", "Our DFT code, r²SCAN+rVV10 single point with band energies (8 atoms, 96 k-points, bands at 4 k-points): 24 s on 4 vCPUs (Intel Xeon).", "Our DFT code, r²SCAN+rVV10+SOC single point with band energies, 2 runs (8 atoms, 45 k-points): 15 s (bands at 11 k-points) and 31 s (with a search for the band edges over many further k-points) on 16 vCPUs (Intel Xeon).", "Together these used 27 vCPU-minutes."]}}